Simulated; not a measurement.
{"formula": "Na2HF", "space_group": "R-3m", "property": "orbital make-up of the electronic states", "method": {"name": "r²SCAN, with Löwdin's projections of the states", "program": "our DFT code", "known_error": "In our tests on 61 crystals, our DFT code and VASP agreed within 0.05 eV on a centre and 1 point on a share nine times in ten, but another choice of orbitals often changes a share by 10 to 60% of itself, and typically moves a centre by 0.1 eV, or by 0.3 for an early metal's d and 0.7 for a metal's p."}, "notes": ["Our DFT code projects the states on free atoms' orbitals, made orthogonal by Löwdin's method, and our own script averages over energy, so counts and shares are approximate.", "A shell's centre is the mean energy of the middle 80% of its filled states, over all its element's atoms, and its marks are the means around their 10% and 90% points. Its count includes its share of the bonds, so a formally empty shell has one too.", "What a shell has below the lowest energy that is counted, as in the 2s bands of N, O and F, is left out, so its count can be short.", "Energies are from the valence-band top, and states are counted down to −12 eV. A shell may have gaps between its marks, so its centre is a mean and needn't be a level. Weight in a distant band can pull a mark far out, and the centre too.", "The shares of the highest filled and the lowest empty state are means over any states that are degenerate with them. Those within 0.3 eV can differ, since a flatter band nearby can outweigh that state.", "The remaining notes are on the crystal's structure and ground state.", "The gap in r²SCAN is typically 20 to 30% too narrow, by our tests."], "caution": "Some of these results are doubtful; see the notes after them.", "structure": {"cell": {"a": 3.309, "c": 16.222}, "sites": [["Na", "6c", 0, 0, 0.2479], ["H", "3a", 0, 0, 0], ["F", "3b", 0, 0, 0.5]], "relaxed_in": "r²SCAN", "starting_structure": "a calculated one from the Alexandria database"}, "values": {"filled_shells": {"H 1s": {"electrons_per_atom": 1.6, "centre_eV": -0.7, "lower_mark_eV": -1.8, "upper_mark_eV": -0.1}, "F 2p": {"electrons_per_atom": 5.8, "centre_eV": -3.76, "lower_mark_eV": -4.2, "upper_mark_eV": -3.4}}, "shares_within_0.3_eV_of_the_valence_band_top_percent": {"H 1s": 93, "F 2p": 1, "the rest": 5}, "shares_within_0.3_eV_of_the_conduction_band_bottom_percent": {"F 2p": 1, "the rest": 99}, "shares_of_the_highest_filled_state_percent": {"H 1s": 97, "F 2p": 1, "the rest": 2}, "shares_of_the_lowest_empty_state_percent": {"the rest": 100}}, "ground_state": {"method": "r²SCAN", "program": "our DFT code", "energy_above_hull_meV_per_atom": 6, "magnetic_order": "none"}, "notes_on_the_results": {"notes": ["The rest of the states lies in shells that aren't named, such as most elements' outer s, or in no orbital, as between the atoms. At the conduction-band bottom it is so large that the named shells are a poor description. Most metals' empty p shells aren't projected on, so their neighbours' counts and shares take in part of that weight."]}, "run_times": {"this_property": ["Our DFT code, r²SCAN single point with density of states (4 atoms, 9×9×9 k-mesh, 20×20×20 k-mesh for the density of states): 14 s on 4 vCPUs (Intel Xeon)."]}}